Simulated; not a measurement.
{"material": "amorphous Hf₀.₈Zr₀.₂O₁.₇₁N₀.₁₉ on GaN", "family": "amorphous insulators on GaN and silicon carbide", "design": {"channel": "GaN", "host": "Hf", "guest": "Zr", "share": 0.2, "nitrogen": 0.1}, "what": "one periodic stack of amorphous Hf₀.₈Zr₀.₂O₁.₇₁N₀.₁₉ and GaN(0001), with two interfaces", "formula": "Ga120Hf29Zr7H18N128O69", "method": "Quenched from the melt with the learned potential PET-MAD, and partly relaxed in r²SCAN with the channel's inner planes held. The barriers use this stack's line-up, HSE06 edges for the channel, and dielectric-dependent PBE0 edges for the vibrating glass. The channel is two mirrored halves, whose backs are capped with hydrogen and face each other across a gap.", "check_against_measurements": {"summary": "Barriers for holes were compared with 18 photoemission values from three groups, mostly of simple oxides on GaN. A change of insulator within one group's values was 0.63 eV off, against 1.03 eV for predicting no change, but among the metal oxides alone it was hardly better than predicting no change. Barriers for electrons failed the same check (1.6 eV off, no better than no change), and oxynitrides, the interface's own dipole and the other properties are unchecked.", "properties": {"barrier for holes": {"bar": "missed, with an error in a change of 0.63 eV, where 0.5 was allowed and predicting no change gives 1.03", "least_change_taken_as_resolved": "0.65 eV"}}, "failed": {"barrier for electrons": "an error in a change of 1.63 eV, against a bar of 0.50 and 1.60 for predicting no change"}}, "known_limit": "Against 12 measured cases on GaN and SiC, ten of this method's conduction edges were within about 0.8 eV, as often high as low. MgO's was about 3 eV too low, and that of an oxide of Al and Ti 1.5 eV too high. So a change in the barrier for electrons between insulators was no better than predicting none.", "caveats": ["By our own rule, a cell is partly crystallised if its cations' strongest Bragg peak is over half a perfect crystal's. Glassy ones have 0.15 to 0.4 of it, and some lie between.", "The hybrid's gaps of these glasses can miss those of real films by about 2 eV either way. Silica's is 9.9 eV against a measured 8.9 (Afanas'ev and Stesmans, 2000), and MgO's barriers on GaN are 2.3 eV for holes and 0.1 for electrons, against a measured 1.2 and 2.8 (Supardan and colleagues, 2019)."], "against_photoemission": "This very pair wasn't compared. In the check's HfO₂ on GaN, the barrier for holes is 0.31 eV above the median of 2 series of measurements (whose values span 1.3 eV). Nitrogen moves the valence edge, and this design may miss by another amount.", "quench_ps": 13.8, "partly_crystallised": false, "strongest_bragg_peak_of_the_cations": 0.27, "barriers_ev": {"electrons": 1.318, "holes": 0.813}, "r2scan_gap_at_one_k_point_ev": 2.349, "largest_force_left_ev_angstrom": 0.136, "structure_from_learned_potential": {"lattice_angstrom": [[9.567, 5.524, 0.0], [-9.567, 5.524, 0.0], [0.0, 0.0, 44.572]], "sites_fractional": [["Ga", 0.9982, 0.5041, 0.6276], ["Ga", 0.1666, 0.8384, 0.6284], ["Ga", 0.0005, 0.0025, 0.6316], ["Ga", 0.1603, 0.3331, 0.6296], ["Ga", 0.3353, 0.6727, 0.6299], ["Ga", 0.3327, 0.1727, 0.6297], ["Ga", 0.4998, 0.506, 0.6297], ["Ga", 0.6669, 0.8361, 0.629], ["Ga", 0.4992, 0.0049, 0.6274], ["Ga", 0.6665, 0.3393, 0.6273], ["Ga", 0.8352, 0.6731, 0.6285], ["Ga", 0.8252, 0.165, 0.6312], ["N", 0.169, 0.6713, 0.6152], ["N", 0.3323, 0.0056, 0.6146], ["N", 0.1638, 0.1687, 0.6151], ["N", 0.3302, 0.5023, 0.6166], ["N", 0.5014, 0.8378, 0.6148], ["N", 0.4986, 0.3395, 0.6149], ["N", 0.6668, 0.6705, 0.6147], ["N", 0.8335, 0.0026, 0.6158], ["N", 0.6652, 0.1713, 0.6144], ["N", 0.8324, 0.5058, 0.6141], ["N", 0.0008, 0.838, 0.6149], ["N", 0.9938, 0.3321, 0.615], ["Ga", 0.1674, 0.6674, 0.5712], ["Ga", 0.333, 0.0011, 0.571], ["Ga", 0.1658, 0.1664, 0.5716], ["Ga", 0.3327, 0.4999, 0.5718], ["Ga", 0.5005, 0.8337, 0.571], ["Ga", 0.4993, 0.334, 0.5712], ["Ga", 0.6668, 0.6671, 0.5711], ["Ga", 0.834, 0.0007, 0.5719], ["Ga", 0.6674, 0.1673, 0.5709], ["Ga", 0.8333, 0.5009, 0.5706], ["Ga", 0.0001, 0.8345, 0.5712], ["Ga", 0.9989, 0.3323, 0.5714], ["N", 0.0, 0.5, 0.5569], ["N", 0.1667, 0.8333, 0.5569], ["N", 0.0, 0.0, 0.5569], ["N", 0.1667, 0.3333, 0.5569], ["N", 0.3333, 0.6667, 0.5569], ["N", 0.3333, 0.1667, 0.5569], ["N", 0.5, 0.5, 0.5569], ["N", 0.6667, 0.8333, 0.5569], ["N", 0.5, 0.0, 0.5569], ["N", 0.6667, 0.3333, 0.5569], ["N", 0.8333, 0.6667, 0.5569], ["N", 0.8333, 0.1667, 0.5569], ["Ga", 0.0, 0.5, 0.513], ["Ga", 0.1667, 0.8333, 0.513], ["Ga", 0.0, 0.0, 0.513], ["Ga", 0.1667, 0.3333, 0.513], ["Ga", 0.3333, 0.6667, 0.513], ["Ga", 0.3333, 0.1667, 0.513], ["Ga", 0.5, 0.5, 0.513], ["Ga", 0.6667, 0.8333, 0.513], ["Ga", 0.5, 0.0, 0.513], ["Ga", 0.6667, 0.3333, 0.513], ["Ga", 0.8333, 0.6667, 0.513], ["Ga", 0.8333, 0.1667, 0.513], ["N", 0.1667, 0.6667, 0.4986], ["N", 0.3333, 1.0, 0.4986], ["N", 0.1667, 0.1667, 0.4986], ["N", 0.3333, 0.5, 0.4986], ["N", 0.5, 0.8333, 0.4986], ["N", 0.5, 0.3333, 0.4986], ["N", 0.6667, 0.6667, 0.4986], ["N", 0.8333, 1.0, 0.4986], ["N", 0.6667, 0.1667, 0.4986], ["N", 0.8333, 0.5, 0.4986], ["N", 0.0, 0.8333, 0.4986], ["N", 1.0, 0.3333, 0.4986], ["Ga", 0.1667, 0.6667, 0.4547], ["Ga", 0.3333, 1.0, 0.4547], ["Ga", 0.1667, 0.1667, 0.4547], ["Ga", 0.3333, 0.5, 0.4547], ["Ga", 0.5, 0.8333, 0.4547], ["Ga", 0.5, 0.3333, 0.4547], ["Ga", 0.6667, 0.6667, 0.4547], ["Ga", 0.8333, 1.0, 0.4547], ["Ga", 0.6667, 0.1667, 0.4547], ["Ga", 0.8333, 0.5, 0.4547], ["Ga", 0.0, 0.8333, 0.4547], ["Ga", 1.0, 0.3333, 0.4547], ["N", 0.0, 0.5, 0.4403], ["N", 0.1667, 0.8333, 0.4403], ["N", 0.0, 0.0, 0.4403], ["N", 0.1667, 0.3333, 0.4403], ["N", 0.3333, 0.6667, 0.4403], ["N", 0.3333, 0.1667, 0.4403], ["N", 0.5, 0.5, 0.4403], ["N", 0.6667, 0.8333, 0.4403], ["N", 0.5, 0.0, 0.4403], ["N", 0.6667, 0.3333, 0.4403], ["N", 0.8333, 0.6667, 0.4403], ["N", 0.8333, 0.1667, 0.4403], ["Ga", 0.0, 0.5, 0.3964], ["Ga", 0.1667, 0.8333, 0.3964], ["Ga", 0.0, 0.0, 0.3964], ["Ga", 0.1667, 0.3333, 0.3964], ["Ga", 0.3333, 0.6667, 0.3964], ["Ga", 0.3333, 0.1667, 0.3964], ["Ga", 0.5, 0.5, 0.3964], ["Ga", 0.6667, 0.8333, 0.3964], ["Ga", 0.5, 0.0, 0.3964], ["Ga", 0.6667, 0.3333, 0.3964], ["Ga", 0.8333, 0.6667, 0.3964], ["Ga", 0.8333, 0.1667, 0.3964], ["N", 0.1667, 0.6667, 0.3821], ["N", 0.3333, 1.0, 0.3821], ["N", 0.1667, 0.1667, 0.3821], ["N", 0.3333, 0.5, 0.3821], ["N", 0.5, 0.8333, 0.3821], ["N", 0.5, 0.3333, 0.3821], ["N", 0.6667, 0.6667, 0.3821], ["N", 0.8333, 1.0, 0.3821], ["N", 0.6667, 0.1667, 0.3821], ["N", 0.8333, 0.5, 0.3821], ["N", 0.0, 0.8333, 0.3821], ["N", 1.0, 0.3333, 0.3821], ["H", 0.3333, 1.0, 0.3592], ["H", 0.1667, 0.1667, 0.3592], ["H", 0.3333, 0.5, 0.3592], ["H", 0.5, 0.8333, 0.3592], ["H", 0.6667, 0.6667, 0.3592], ["H", 0.6667, 0.1667, 0.3592], ["H", 0.8333, 0.5, 0.3592], ["H", 0.0, 0.8333, 0.3592], ["H", 1.0, 0.3333, 0.3592], ["Ga", 0.0008, 0.5002, 0.9983], ["Ga", 0.1664, 0.8332, 0.9999], ["Ga", 0.0039, 0.0007, 0.002], ["Ga", 0.1687, 0.3333, 0.0], ["Ga", 0.3318, 0.6667, 0.9997], ["Ga", 0.3351, 0.1653, 0.9995], ["Ga", 0.5003, 0.4953, 0.0005], ["Ga", 0.6657, 0.8286, 0.9994], ["Ga", 0.5043, 0.9987, 0.0], ["Ga", 0.6716, 0.3299, 0.0008], ["Ga", 0.8359, 0.6702, 0.9996], ["Ga", 0.836, 0.1623, 0.002], ["N", 0.1667, 0.6667, 0.0143], ["N", 0.3359, 0.9982, 0.0134], ["N", 0.171, 0.1694, 0.0149], ["N", 0.3347, 0.5004, 0.0132], ["N", 0.4998, 0.8302, 0.0143], ["N", 0.5039, 0.3316, 0.0145], ["N", 0.6647, 0.6627, 0.0146], ["N", 0.8325, 0.9935, 0.0147], ["N", 0.6698, 0.1639, 0.0153], ["N", 0.8351, 0.5012, 0.0134], ["N", 0.0031, 0.8342, 0.0155], ["N", 0.002, 0.3337, 0.0139], ["Ga", 0.1666, 0.6668, 0.058], ["Ga", 0.3336, 0.9996, 0.0578], ["Ga", 0.1678, 0.1674, 0.0584], ["Ga", 0.3337, 0.5004, 0.0579], ["Ga", 0.5001, 0.8328, 0.0581], ["Ga", 0.5006, 0.3332, 0.0582], ["Ga", 0.6666, 0.6663, 0.0581], ["Ga", 0.8328, 0.9984, 0.0585], ["Ga", 0.6667, 0.1662, 0.0587], ["Ga", 0.834, 0.5006, 0.0577], ["Ga", 0.0005, 0.8331, 0.0587], ["Ga", 0.0007, 0.3342, 0.058], ["N", 0.0, 0.5, 0.0726], ["N", 0.1667, 0.8333, 0.0726], ["N", 0.0, 0.0, 0.0726], ["N", 0.1667, 0.3333, 0.0726], ["N", 0.3333, 0.6667, 0.0726], ["N", 0.3333, 0.1667, 0.0726], ["N", 0.5, 0.5, 0.0726], ["N", 0.6667, 0.8333, 0.0726], ["N", 0.5, 0.0, 0.0726], ["N", 0.6667, 0.3333, 0.0726], ["N", 0.8333, 0.6667, 0.0726], ["N", 0.8333, 0.1667, 0.0726], ["Ga", 0.0, 0.5, 0.1165], ["Ga", 0.1667, 0.8333, 0.1165], ["Ga", 0.0, 0.0, 0.1165], ["Ga", 0.1667, 0.3333, 0.1165], ["Ga", 0.3333, 0.6667, 0.1165], ["Ga", 0.3333, 0.1667, 0.1165], ["Ga", 0.5, 0.5, 0.1165], ["Ga", 0.6667, 0.8333, 0.1165], ["Ga", 0.5, 0.0, 0.1165], ["Ga", 0.6667, 0.3333, 0.1165], ["Ga", 0.8333, 0.6667, 0.1165], ["Ga", 0.8333, 0.1667, 0.1165], ["N", 0.1667, 0.6667, 0.1309], ["N", 0.3333, 1.0, 0.1309], ["N", 0.1667, 0.1667, 0.1309], ["N", 0.3333, 0.5, 0.1309], ["N", 0.5, 0.8333, 0.1309], ["N", 0.5, 0.3333, 0.1309], ["N", 0.6667, 0.6667, 0.1309], ["N", 0.8333, 1.0, 0.1309], ["N", 0.6667, 0.1667, 0.1309], ["N", 0.8333, 0.5, 0.1309], ["N", 0.0, 0.8333, 0.1309], ["N", 1.0, 0.3333, 0.1309], ["Ga", 0.1667, 0.6667, 0.1748], ["Ga", 0.3333, 1.0, 0.1748], ["Ga", 0.1667, 0.1667, 0.1748], ["Ga", 0.3333, 0.5, 0.1748], ["Ga", 0.5, 0.8333, 0.1748], ["Ga", 0.5, 0.3333, 0.1748], ["Ga", 0.6667, 0.6667, 0.1748], ["Ga", 0.8333, 1.0, 0.1748], ["Ga", 0.6667, 0.1667, 0.1748], ["Ga", 0.8333, 0.5, 0.1748], ["Ga", 0.0, 0.8333, 0.1748], ["Ga", 1.0, 0.3333, 0.1748], ["N", 0.0, 0.5, 0.1892], ["N", 0.1667, 0.8333, 0.1892], ["N", 0.0, 0.0, 0.1892], ["N", 0.1667, 0.3333, 0.1892], ["N", 0.3333, 0.6667, 0.1892], ["N", 0.3333, 0.1667, 0.1892], ["N", 0.5, 0.5, 0.1892], ["N", 0.6667, 0.8333, 0.1892], ["N", 0.5, 0.0, 0.1892], ["N", 0.6667, 0.3333, 0.1892], ["N", 0.8333, 0.6667, 0.1892], ["N", 0.8333, 0.1667, 0.1892], ["Ga", 0.0, 0.5, 0.2331], ["Ga", 0.1667, 0.8333, 0.2331], ["Ga", 0.0, 0.0, 0.2331], ["Ga", 0.1667, 0.3333, 0.2331], ["Ga", 0.3333, 0.6667, 0.2331], ["Ga", 0.3333, 0.1667, 0.2331], ["Ga", 0.5, 0.5, 0.2331], ["Ga", 0.6667, 0.8333, 0.2331], ["Ga", 0.5, 0.0, 0.2331], ["Ga", 0.6667, 0.3333, 0.2331], ["Ga", 0.8333, 0.6667, 0.2331], ["Ga", 0.8333, 0.1667, 0.2331], ["N", 0.1667, 0.6667, 0.2474], ["N", 0.3333, 1.0, 0.2474], ["N", 0.1667, 0.1667, 0.2474], ["N", 0.3333, 0.5, 0.2474], ["N", 0.5, 0.8333, 0.2474], ["N", 0.5, 0.3333, 0.2474], ["N", 0.6667, 0.6667, 0.2474], ["N", 0.8333, 1.0, 0.2474], ["N", 0.6667, 0.1667, 0.2474], ["N", 0.8333, 0.5, 0.2474], ["N", 0.0, 0.8333, 0.2474], ["N", 1.0, 0.3333, 0.2474], ["H", 0.3333, 1.0, 0.2703], ["H", 0.1667, 0.1667, 0.2703], ["H", 0.3333, 0.5, 0.2703], ["H", 0.5, 0.8333, 0.2703], ["H", 0.6667, 0.6667, 0.2703], ["H", 0.6667, 0.1667, 0.2703], ["H", 0.8333, 0.5, 0.2703], ["H", 0.0, 0.8333, 0.2703], ["H", 1.0, 0.3333, 0.2703], ["N", 0.9975, 0.9934, 0.6746], ["O", 0.3199, 0.6744, 0.9572], ["O", 0.1674, 0.0194, 0.7228], ["O", 0.6887, 0.8151, 0.8464], ["O", 0.6704, 0.2971, 0.9592], ["O", 0.9071, 0.7427, 0.8493], ["Hf", 0.4247, 0.009, 0.8815], ["O", 0.6597, 0.8878, 0.7287], ["O", 0.8772, 0.8638, 0.7258], ["O", 0.2739, 0.9011, 0.8464], ["O", 0.2657, 0.0362, 0.8966], ["O", 0.2856, 0.3251, 0.7303], ["Hf", 0.2773, 0.1986, 0.8767], ["O", 0.1275, 0.3136, 0.6714], ["O", 0.3887, 0.1896, 0.7741], ["Hf", 0.2737, 0.4396, 0.8139], ["Zr", 0.2744, 0.9998, 0.7577], ["O", 0.114, 0.918, 0.7878], ["Hf", 0.6953, 0.1511, 0.9326], ["Hf", 0.9593, 0.4505, 0.8176], ["O", 0.9848, 0.1738, 0.7214], ["O", 0.867, 0.0762, 0.8494], ["O", 0.6349, 0.799, 0.9578], ["Hf", 0.5154, 0.3058, 0.9347], ["O", 0.1222, 0.6612, 0.8251], ["Hf", 0.6754, 0.5149, 0.6948], ["O", 0.9874, 0.4941, 0.668], ["Zr", 0.6898, 0.9906, 0.8197], ["Hf", 0.5806, 0.3282, 0.8223], ["N", 0.149, 0.2787, 0.8972], ["N", 0.325, 0.8338, 0.7804], ["O", 0.0072, 0.6993, 0.9066], ["O", 0.9811, 0.5754, 0.7765], ["Hf", 0.7798, 0.8537, 0.7654], ["O", 0.2088, 0.5109, 0.7789], ["Hf", 0.8729, 0.9014, 0.8681], ["O", 0.482, 0.6436, 0.9123], ["O", 0.5567, 0.1848, 0.9071], ["Hf", 0.3045, 0.4515, 0.9231], ["N", 0.0684, 0.3596, 0.8348], ["O", 0.4578, 0.4699, 0.7943], ["O", 0.4861, 0.0132, 0.669], ["Hf", 0.4625, 0.3765, 0.7536], ["O", 0.5733, 0.5795, 0.727], ["Hf", 0.9934, 0.8504, 0.9347], ["O", 0.1695, 0.8411, 0.6704], ["Hf", 0.491, 0.8204, 0.9308], ["O", 0.8461, 0.5855, 0.7229], ["Zr", 0.0418, 0.1491, 0.8226], ["O", 0.1448, 0.8268, 0.9575], ["Hf", 0.3425, 0.7818, 0.824], ["O", 0.3918, 0.6274, 0.8324], ["O", 0.6104, 0.9846, 0.9038], ["O", 0.6674, 0.8346, 0.672], ["Zr", 0.1738, 0.6515, 0.756], ["O", 0.1806, 0.5308, 0.9047], ["O", 0.5818, 0.337, 0.7225], ["Hf", 0.9692, 0.3405, 0.691], ["O", 0.7673, 0.7032, 0.7896], ["O", 0.9622, 0.9958, 0.9071], ["Hf", 0.0082, 0.1651, 0.9336], ["O", 0.3339, 0.8276, 0.9071], ["O", 0.515, 0.9439, 0.844], ["O", 0.3793, 0.7319, 0.7273], ["O", 0.8396, 0.6774, 0.6707], ["O", 0.1713, 0.3327, 0.9572], ["Hf", 0.0639, 0.3149, 0.7558], ["Hf", 0.6594, 0.6471, 0.9342], ["O", 0.9145, 0.3219, 0.7786], ["O", 0.3591, 0.1801, 0.9592], ["O", 0.5263, 0.5453, 0.6712], ["O", 0.6547, 0.346, 0.6691], ["O", 0.0826, 0.4691, 0.7272], ["O", 0.7923, 0.7437, 0.899], ["O", 0.4968, 0.4783, 0.9571], ["Hf", 0.8327, 0.9974, 0.6958], ["O", 0.54, 0.9935, 0.9592], ["Hf", 0.1486, 0.6696, 0.932], ["O", 0.6351, 0.0712, 0.7854], ["Hf", 0.8283, 0.5797, 0.8809], ["N", 0.8357, 0.7136, 0.959], ["O", 0.9267, 0.4756, 0.866], ["Hf", 0.091, 0.8359, 0.8274], ["N", 0.4557, 0.0193, 0.7269], ["Zr", 0.6109, 0.654, 0.8179], ["O", 0.7943, 0.2887, 0.7214], ["O", 0.326, 0.1956, 0.6702], ["Hf", 0.5193, 0.9137, 0.7582], ["Hf", 0.3331, 0.8549, 0.6954], ["O", 0.153, 0.2538, 0.7857], ["O", 0.368, 0.7087, 0.6715], ["Hf", 0.5158, 0.695, 0.7001], ["Zr", 0.0038, 0.817, 0.701], ["O", 0.072, 0.008, 0.8473], ["O", 0.649, 0.4056, 0.7784], ["N", 0.5961, 0.8141, 0.7899], ["N", 0.797, 0.1508, 0.6742], ["O", 0.8833, 0.021, 0.7918], ["O", 0.8833, 0.2349, 0.9081], ["O", 0.687, 0.4877, 0.9133], ["O", 0.0293, 0.0237, 0.9607], ["O", 0.65, 0.5081, 0.8441], ["Hf", 0.6108, 0.1803, 0.6982], ["Hf", 0.1818, 0.1813, 0.6969], ["O", 0.7512, 0.3238, 0.8248], ["O", 0.4079, 0.357, 0.9034], ["O", 0.0184, 0.5189, 0.9577], ["O", 0.2591, 0.2746, 0.8366], ["Zr", 0.8078, 0.4312, 0.7529], ["Hf", 0.0328, 0.3711, 0.881], ["O", 0.846, 0.1475, 0.9605], ["O", 0.4468, 0.1907, 0.8526], ["O", 0.1597, 0.786, 0.726]]}, "structure_after_r2scan": {"lattice_angstrom": [[9.567, 5.524, 0.0], [-9.567, 5.524, 0.0], [0.0, 0.0, 44.572]], "sites_fractional": [["Ga", 0.9972, 0.5024, 0.6277], ["Ga", 0.1654, 0.8368, 0.6286], ["Ga", 0.9992, 0.0006, 0.6319], ["Ga", 0.159, 0.3315, 0.6299], ["Ga", 0.3344, 0.6714, 0.6299], ["Ga", 0.3316, 0.1714, 0.6298], ["Ga", 0.4989, 0.5043, 0.63], ["Ga", 0.6656, 0.8343, 0.6292], ["Ga", 0.4977, 0.0035, 0.6275], ["Ga", 0.6658, 0.3379, 0.6273], ["Ga", 0.8337, 0.671, 0.629], ["Ga", 0.8238, 0.1626, 0.6313], ["N", 0.1681, 0.67, 0.6153], ["N", 0.3308, 0.0042, 0.6147], ["N", 0.1628, 0.1675, 0.6153], ["N", 0.3294, 0.5009, 0.6167], ["N", 0.5007, 0.8367, 0.6148], ["N", 0.4978, 0.3382, 0.615], ["N", 0.6658, 0.6689, 0.6149], ["N", 0.8322, 0.0004, 0.6158], ["N", 0.6639, 0.1698, 0.6145], ["N", 0.8317, 0.5046, 0.6142], ["N", 0.9993, 0.836, 0.6151], ["N", 0.9931, 0.3309, 0.6151], ["Ga", 0.1673, 0.6673, 0.5713], ["Ga", 0.3328, 0.0009, 0.5711], ["Ga", 0.1656, 0.1663, 0.5718], ["Ga", 0.3325, 0.4997, 0.5719], ["Ga", 0.5005, 0.8337, 0.5711], ["Ga", 0.4992, 0.3339, 0.5713], ["Ga", 0.6668, 0.667, 0.5713], ["Ga", 0.8339, 0.0005, 0.5719], ["Ga", 0.6672, 0.1671, 0.571], ["Ga", 0.8332, 0.501, 0.5708], ["Ga", 0.9998, 0.8342, 0.5714], ["Ga", 0.9988, 0.3321, 0.5716], ["N", 0.0, 0.5, 0.5569], ["N", 0.1667, 0.8333, 0.5569], ["N", 0.0, 0.0, 0.5569], ["N", 0.1667, 0.3333, 0.5569], ["N", 0.3333, 0.6667, 0.5569], ["N", 0.3333, 0.1667, 0.5569], ["N", 0.5, 0.5, 0.5569], ["N", 0.6667, 0.8333, 0.5569], ["N", 0.5, 0.0, 0.5569], ["N", 0.6667, 0.3333, 0.5569], ["N", 0.8333, 0.6667, 0.5569], ["N", 0.8333, 0.1667, 0.5569], ["Ga", 0.0, 0.5, 0.513], ["Ga", 0.1667, 0.8333, 0.513], ["Ga", 0.0, 0.0, 0.513], ["Ga", 0.1667, 0.3333, 0.513], ["Ga", 0.3333, 0.6667, 0.513], ["Ga", 0.3333, 0.1667, 0.513], ["Ga", 0.5, 0.5, 0.513], ["Ga", 0.6667, 0.8333, 0.513], ["Ga", 0.5, 0.0, 0.513], ["Ga", 0.6667, 0.3333, 0.513], ["Ga", 0.8333, 0.6667, 0.513], ["Ga", 0.8333, 0.1667, 0.513], ["N", 0.1667, 0.6667, 0.4986], ["N", 0.3333, 1.0, 0.4986], ["N", 0.1667, 0.1667, 0.4986], ["N", 0.3333, 0.5, 0.4986], ["N", 0.5, 0.8333, 0.4986], ["N", 0.5, 0.3333, 0.4986], ["N", 0.6667, 0.6667, 0.4986], ["N", 0.8333, 1.0, 0.4986], ["N", 0.6667, 0.1667, 0.4986], ["N", 0.8333, 0.5, 0.4986], ["N", 0.0, 0.8333, 0.4986], ["N", 1.0, 0.3333, 0.4986], ["Ga", 0.1667, 0.6667, 0.4547], ["Ga", 0.3333, 1.0, 0.4547], ["Ga", 0.1667, 0.1667, 0.4547], ["Ga", 0.3333, 0.5, 0.4547], ["Ga", 0.5, 0.8333, 0.4547], ["Ga", 0.5, 0.3333, 0.4547], ["Ga", 0.6667, 0.6667, 0.4547], ["Ga", 0.8333, 1.0, 0.4547], ["Ga", 0.6667, 0.1667, 0.4547], ["Ga", 0.8333, 0.5, 0.4547], ["Ga", 0.0, 0.8333, 0.4547], ["Ga", 1.0, 0.3333, 0.4547], ["N", 0.0, 0.5, 0.4403], ["N", 0.1667, 0.8333, 0.4403], ["N", 0.0, 0.0, 0.4403], ["N", 0.1667, 0.3333, 0.4403], ["N", 0.3333, 0.6667, 0.4403], ["N", 0.3333, 0.1667, 0.4403], ["N", 0.5, 0.5, 0.4403], ["N", 0.6667, 0.8333, 0.4403], ["N", 0.5, 0.0, 0.4403], ["N", 0.6667, 0.3333, 0.4403], ["N", 0.8333, 0.6667, 0.4403], ["N", 0.8333, 0.1667, 0.4403], ["Ga", 0.0, 0.5, 0.3964], ["Ga", 0.1667, 0.8333, 0.3964], ["Ga", 0.0, 0.0, 0.3964], ["Ga", 0.1667, 0.3333, 0.3964], ["Ga", 0.3333, 0.6667, 0.3964], ["Ga", 0.3333, 0.1667, 0.3964], ["Ga", 0.5, 0.5, 0.3964], ["Ga", 0.6667, 0.8333, 0.3964], ["Ga", 0.5, 0.0, 0.3964], ["Ga", 0.6667, 0.3333, 0.3964], ["Ga", 0.8333, 0.6667, 0.3964], ["Ga", 0.8333, 0.1667, 0.3964], ["N", 0.1667, 0.6667, 0.3821], ["N", 0.3333, 1.0, 0.3821], ["N", 0.1667, 0.1667, 0.3821], ["N", 0.3333, 0.5, 0.3821], ["N", 0.5, 0.8333, 0.3821], ["N", 0.5, 0.3333, 0.3821], ["N", 0.6667, 0.6667, 0.3821], ["N", 0.8333, 1.0, 0.3821], ["N", 0.6667, 0.1667, 0.3821], ["N", 0.8333, 0.5, 0.3821], ["N", 0.0, 0.8333, 0.3821], ["N", 1.0, 0.3333, 0.3821], ["H", 0.3333, 1.0, 0.3592], ["H", 0.1667, 0.1667, 0.3592], ["H", 0.3333, 0.5, 0.3592], ["H", 0.5, 0.8333, 0.3592], ["H", 0.6667, 0.6667, 0.3592], ["H", 0.6667, 0.1667, 0.3592], ["H", 0.8333, 0.5, 0.3592], ["H", 0.0, 0.8333, 0.3592], ["H", 1.0, 0.3333, 0.3592], ["Ga", 0.0014, 0.4992, 0.9985], ["Ga", 0.1667, 0.8318, 0.9997], ["Ga", 0.0044, 0.9994, 0.002], ["Ga", 0.169, 0.3322, 0.9998], ["Ga", 0.3321, 0.6664, 0.9999], ["Ga", 0.3357, 0.1643, 0.9994], ["Ga", 0.501, 0.4939, 0.0004], ["Ga", 0.6657, 0.827, 0.9994], ["Ga", 0.505, 0.9975, 0.0], ["Ga", 0.6717, 0.3284, 0.0007], ["Ga", 0.8357, 0.6691, 0.9996], ["Ga", 0.8364, 0.161, 0.0021], ["N", 0.1669, 0.6659, 0.0144], ["N", 0.3364, 0.9969, 0.0134], ["N", 0.1717, 0.1686, 0.0148], ["N", 0.3352, 0.4994, 0.0132], ["N", 0.5006, 0.8294, 0.0145], ["N", 0.5045, 0.3304, 0.0146], ["N", 0.6648, 0.6616, 0.0147], ["N", 0.8329, 0.9921, 0.0148], ["N", 0.6704, 0.1627, 0.0153], ["N", 0.8353, 0.4998, 0.0135], ["N", 0.0038, 0.8332, 0.0154], ["N", 0.0026, 0.3325, 0.014], ["Ga", 0.1665, 0.6668, 0.0579], ["Ga", 0.3336, 0.9994, 0.0576], ["Ga", 0.1679, 0.1675, 0.0583], ["Ga", 0.3337, 0.5002, 0.0578], ["Ga", 0.5001, 0.8328, 0.058], ["Ga", 0.5007, 0.333, 0.0581], ["Ga", 0.6665, 0.6662, 0.0581], ["Ga", 0.8327, 0.9982, 0.0585], ["Ga", 0.6667, 0.1661, 0.0586], ["Ga", 0.8339, 0.5004, 0.0576], ["Ga", 0.0005, 0.833, 0.0586], ["Ga", 0.0008, 0.3341, 0.058], ["N", 0.0, 0.5, 0.0726], ["N", 0.1667, 0.8333, 0.0726], ["N", 0.0, 0.0, 0.0726], ["N", 0.1667, 0.3333, 0.0726], ["N", 0.3333, 0.6667, 0.0726], ["N", 0.3333, 0.1667, 0.0726], ["N", 0.5, 0.5, 0.0726], ["N", 0.6667, 0.8333, 0.0726], ["N", 0.5, 0.0, 0.0726], ["N", 0.6667, 0.3333, 0.0726], ["N", 0.8333, 0.6667, 0.0726], ["N", 0.8333, 0.1667, 0.0726], ["Ga", 0.0, 0.5, 0.1165], ["Ga", 0.1667, 0.8333, 0.1165], ["Ga", 0.0, 0.0, 0.1165], ["Ga", 0.1667, 0.3333, 0.1165], ["Ga", 0.3333, 0.6667, 0.1165], ["Ga", 0.3333, 0.1667, 0.1165], ["Ga", 0.5, 0.5, 0.1165], ["Ga", 0.6667, 0.8333, 0.1165], ["Ga", 0.5, 0.0, 0.1165], ["Ga", 0.6667, 0.3333, 0.1165], ["Ga", 0.8333, 0.6667, 0.1165], ["Ga", 0.8333, 0.1667, 0.1165], ["N", 0.1667, 0.6667, 0.1309], ["N", 0.3333, 1.0, 0.1309], ["N", 0.1667, 0.1667, 0.1309], ["N", 0.3333, 0.5, 0.1309], ["N", 0.5, 0.8333, 0.1309], ["N", 0.5, 0.3333, 0.1309], ["N", 0.6667, 0.6667, 0.1309], ["N", 0.8333, 1.0, 0.1309], ["N", 0.6667, 0.1667, 0.1309], ["N", 0.8333, 0.5, 0.1309], ["N", 0.0, 0.8333, 0.1309], ["N", 1.0, 0.3333, 0.1309], ["Ga", 0.1667, 0.6667, 0.1748], ["Ga", 0.3333, 1.0, 0.1748], ["Ga", 0.1667, 0.1667, 0.1748], ["Ga", 0.3333, 0.5, 0.1748], ["Ga", 0.5, 0.8333, 0.1748], ["Ga", 0.5, 0.3333, 0.1748], ["Ga", 0.6667, 0.6667, 0.1748], ["Ga", 0.8333, 1.0, 0.1748], ["Ga", 0.6667, 0.1667, 0.1748], ["Ga", 0.8333, 0.5, 0.1748], ["Ga", 0.0, 0.8333, 0.1748], ["Ga", 1.0, 0.3333, 0.1748], ["N", 0.0, 0.5, 0.1892], ["N", 0.1667, 0.8333, 0.1892], ["N", 0.0, 0.0, 0.1892], ["N", 0.1667, 0.3333, 0.1892], ["N", 0.3333, 0.6667, 0.1892], ["N", 0.3333, 0.1667, 0.1892], ["N", 0.5, 0.5, 0.1892], ["N", 0.6667, 0.8333, 0.1892], ["N", 0.5, 0.0, 0.1892], ["N", 0.6667, 0.3333, 0.1892], ["N", 0.8333, 0.6667, 0.1892], ["N", 0.8333, 0.1667, 0.1892], ["Ga", 0.0, 0.5, 0.2331], ["Ga", 0.1667, 0.8333, 0.2331], ["Ga", 0.0, 0.0, 0.2331], ["Ga", 0.1667, 0.3333, 0.2331], ["Ga", 0.3333, 0.6667, 0.2331], ["Ga", 0.3333, 0.1667, 0.2331], ["Ga", 0.5, 0.5, 0.2331], ["Ga", 0.6667, 0.8333, 0.2331], ["Ga", 0.5, 0.0, 0.2331], ["Ga", 0.6667, 0.3333, 0.2331], ["Ga", 0.8333, 0.6667, 0.2331], ["Ga", 0.8333, 0.1667, 0.2331], ["N", 0.1667, 0.6667, 0.2474], ["N", 0.3333, 1.0, 0.2474], ["N", 0.1667, 0.1667, 0.2474], ["N", 0.3333, 0.5, 0.2474], ["N", 0.5, 0.8333, 0.2474], ["N", 0.5, 0.3333, 0.2474], ["N", 0.6667, 0.6667, 0.2474], ["N", 0.8333, 1.0, 0.2474], ["N", 0.6667, 0.1667, 0.2474], ["N", 0.8333, 0.5, 0.2474], ["N", 0.0, 0.8333, 0.2474], ["N", 1.0, 0.3333, 0.2474], ["H", 0.3333, 1.0, 0.2703], ["H", 0.1667, 0.1667, 0.2703], ["H", 0.3333, 0.5, 0.2703], ["H", 0.5, 0.8333, 0.2703], ["H", 0.6667, 0.6667, 0.2703], ["H", 0.6667, 0.1667, 0.2703], ["H", 0.8333, 0.5, 0.2703], ["H", 0.0, 0.8333, 0.2703], ["H", 1.0, 0.3333, 0.2703], ["N", 0.9952, 0.9901, 0.6749], ["O", 0.3198, 0.6764, 0.9579], ["O", 0.1651, 0.0156, 0.7227], ["O", 0.69, 0.8119, 0.847], ["O", 0.6708, 0.2937, 0.9594], ["O", 0.9099, 0.7394, 0.8498], ["Hf", 0.427, 0.0046, 0.8812], ["O", 0.6581, 0.8809, 0.7288], ["O", 0.877, 0.8583, 0.7263], ["O", 0.2769, 0.8984, 0.8464], ["O", 0.2704, 0.034, 0.8967], ["O", 0.2744, 0.321, 0.7313], ["Hf", 0.2785, 0.1936, 0.8764], ["O", 0.1255, 0.3109, 0.6716], ["O", 0.3843, 0.1835, 0.7735], ["Hf", 0.2741, 0.4342, 0.8139], ["Zr", 0.2708, 0.9927, 0.7577], ["O", 0.1134, 0.9128, 0.7883], ["Hf", 0.6965, 0.1472, 0.9327], ["Hf", 0.963, 0.4484, 0.8173], ["O", 0.9813, 0.1691, 0.7212], ["O", 0.8691, 0.0736, 0.8498], ["O", 0.6331, 0.7933, 0.9582], ["Hf", 0.5163, 0.3007, 0.9342], ["O", 0.1255, 0.6578, 0.8258], ["Hf", 0.673, 0.5093, 0.6953], ["O", 0.9856, 0.4903, 0.6681], ["Zr", 0.6921, 0.9858, 0.8198], ["Hf", 0.5778, 0.3294, 0.8209], ["N", 0.1481, 0.2723, 0.8971], ["N", 0.3258, 0.8313, 0.7804], ["O", 0.0056, 0.6929, 0.9068], ["O", 0.9867, 0.5731, 0.7767], ["Hf", 0.7767, 0.8452, 0.7657], ["O", 0.2207, 0.5097, 0.7777], ["Hf", 0.8746, 0.8969, 0.8681], ["O", 0.4796, 0.6378, 0.9129], ["O", 0.5589, 0.1806, 0.9071], ["Hf", 0.3029, 0.4448, 0.9226], ["N", 0.071, 0.3559, 0.8348], ["O", 0.4615, 0.4557, 0.7966], ["O", 0.4826, 0.0108, 0.669], ["Hf", 0.4596, 0.3709, 0.7534], ["O", 0.5694, 0.574, 0.7277], ["Hf", 0.992, 0.8445, 0.9346], ["O", 0.1675, 0.8379, 0.6705], ["Hf", 0.4906, 0.8163, 0.9309], ["O", 0.8412, 0.5755, 0.7236], ["Zr", 0.0425, 0.1446, 0.8227], ["O", 0.1436, 0.8229, 0.9576], ["Hf", 0.3451, 0.7785, 0.8238], ["O", 0.3929, 0.622, 0.8324], ["O", 0.612, 0.98, 0.9043], ["O", 0.666, 0.831, 0.6719], ["Zr", 0.1787, 0.6471, 0.7553], ["O", 0.178, 0.524, 0.9051], ["O", 0.5626, 0.3247, 0.7206], ["Hf", 0.9654, 0.3363, 0.6912], ["O", 0.7633, 0.6963, 0.7904], ["O", 0.9637, 0.9912, 0.9071], ["Hf", 0.0076, 0.1592, 0.9336], ["O", 0.3341, 0.8233, 0.9071], ["O", 0.5172, 0.9392, 0.8442], ["O", 0.3775, 0.7277, 0.7272], ["O", 0.8369, 0.6736, 0.6711], ["O", 0.1718, 0.3287, 0.9571], ["Hf", 0.0762, 0.3137, 0.7544], ["Hf", 0.6582, 0.6418, 0.9339], ["O", 0.9255, 0.3207, 0.7781], ["O", 0.361, 0.1774, 0.9593], ["O", 0.5245, 0.5415, 0.6715], ["O", 0.6573, 0.3455, 0.669], ["O", 0.0794, 0.4657, 0.727], ["O", 0.7928, 0.7397, 0.8993], ["O", 0.4993, 0.4738, 0.9576], ["Hf", 0.8291, 0.9934, 0.6961], ["O", 0.5417, 0.9904, 0.9595], ["Hf", 0.1482, 0.6657, 0.9317], ["O", 0.637, 0.0679, 0.7859], ["Hf", 0.8256, 0.573, 0.8804], ["N", 0.8347, 0.7094, 0.9591], ["O", 0.9244, 0.468, 0.8659], ["Hf", 0.0934, 0.8324, 0.8279], ["N", 0.4526, 0.0138, 0.7271], ["Zr", 0.6076, 0.6504, 0.8188], ["O", 0.7882, 0.2843, 0.7212], ["O", 0.3231, 0.192, 0.6703], ["Hf", 0.5216, 0.9129, 0.7585], ["Hf", 0.3312, 0.8514, 0.6953], ["O", 0.1532, 0.2491, 0.7863], ["O", 0.3675, 0.7062, 0.6714], ["Hf", 0.5144, 0.6911, 0.7001], ["Zr", 0.0018, 0.8122, 0.7013], ["O", 0.0745, 0.0043, 0.8477], ["O", 0.6459, 0.3982, 0.776], ["N", 0.5933, 0.8081, 0.7902], ["N", 0.7964, 0.1461, 0.6741], ["O", 0.8807, 0.01, 0.7926], ["O", 0.8837, 0.2292, 0.9085], ["O", 0.6876, 0.4835, 0.9136], ["O", 0.0291, 0.019, 0.9609], ["O", 0.6521, 0.5055, 0.8448], ["Hf", 0.6039, 0.1767, 0.6984], ["Hf", 0.1778, 0.176, 0.6967], ["O", 0.754, 0.3319, 0.8221], ["O", 0.4083, 0.352, 0.9033], ["O", 0.0202, 0.5165, 0.958], ["O", 0.2587, 0.27, 0.8369], ["Zr", 0.8134, 0.4256, 0.754], ["Hf", 0.0314, 0.3642, 0.8809], ["O", 0.8467, 0.1437, 0.9609], ["O", 0.4514, 0.1893, 0.852], ["O", 0.1584, 0.7824, 0.7263]]}, "definitions": "The barrier for holes is the channel's valence edge less the insulator's, and that for electrons is the insulator's conduction edge less the channel's. By our own rule, the glass's valence edge passes over one filled level for every 20 anions, which in oxides usually puts it 0.2 to 0.7 eV under the highest, and with nitrogen can put it further. Its conduction edge passes over up to as many empty levels that are spread over fewer than ten atoms.", "run_times": ["r²SCAN and HSE06 on the channel's crystal (4 atoms): 11 s on 16 vCPUs (Intel Xeon).", "melt, quench and vibrations of the glass with PET-MAD, 6 runs (102 atoms): 1,364 to 1,924 s each on 4 vCPUs (AMD EPYC, Intel Xeon).", "r²SCAN relaxation of the glass in the DFT code, 6 runs (102 atoms): 224 to 670 s each on 16 vCPUs (Intel Xeon).", "levels of the glass in the DFT code, once with HSE06 and twice with dielectric-dependent PBE0, 6 runs (102 atoms): 634 to 1,462 s each on 16 vCPUs (Intel Xeon).", "melt and quench of the insulator on the channel with PET-MAD, 10 runs (281 atoms): 1,383 to 2,336 s each on 16 vCPUs (AMD EPYC, Intel Xeon).", "r²SCAN relaxation of the stack in the DFT code, 10 runs (371 atoms): 406 to 1,222 s each on 16 vCPUs (Intel Xeon)."]}